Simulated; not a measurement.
{"formula": "CaZr4Se8", "space_group": "R-3m", "property": "orbital make-up of the electronic states", "method": {"name": "r²SCAN+rVV10, with Löwdin's projections of the states", "program": "our DFT code", "known_error": "In our tests on 61 crystals, our DFT code and VASP agreed within 0.05 eV on a centre and 1 point on a share nine times in ten, but another choice of orbitals often changes a share by 10 to 60% of itself, and typically moves a centre by 0.1 eV, or by 0.3 for an early metal's d and 0.7 for a metal's p."}, "notes": ["Our DFT code projects the states on free atoms' orbitals, made orthogonal by Löwdin's method, and our own script averages over energy, so counts and shares are approximate.", "A shell's centre is the mean energy of the middle 80% of its filled states, over all its element's atoms, and its marks are the means around their 10% and 90% points. Its count includes its share of the bonds, so a formally empty shell has one too.", "Energies are from the Fermi level, and states are counted down to −17 eV. A shell may have gaps between its marks, so its centre is a mean and needn't be a level. Weight in a distant band can pull a mark far out, and the centre too.", "Densities of states are of both spins, and are converged to about 5%, except beside narrow peaks and in dips. Those at the Fermi level are averaged over about 0.1 eV, so beside a steep edge they take in its tail.", "The rest of the states lies in shells that aren't named, such as most elements' outer s, or in no orbital, as between the atoms. Most metals' empty p shells aren't projected on, so their neighbours' counts and shares take in part of that weight.", "The empty d shell of Ca is projected on for the shares, and not for the counts.", "The d shell of Ca is wide enough to take in part of the neighbours' states, so its weight at the Fermi level can be too high.", "These states are calculated without spin–orbit coupling, which would split Se 4p."], "values": {"filled_shells": {"Zr 4d": {"electrons_per_atom": 2.8, "centre_eV": null, "lower_mark_eV": null, "upper_mark_eV": -0.7}, "Se 4p": {"electrons_per_atom": 4.6, "centre_eV": -3.67, "lower_mark_eV": -5.1, "upper_mark_eV": -2.2}}, "states_at_the_fermi_level_per_eV_per_atom": 0.35, "mean_states_per_eV_per_atom_in_ranges_from_the_fermi_level": {"−1.5 to 0 eV": 0.12, "−0.3 to 0 eV": 0.35, "0 to 0.3 eV": 0.41, "0 to 1.5 eV": 0.56}, "shares_at_the_fermi_level_percent": {"Zr 4d": 75, "Se 4p": 17, "Ca 3d": 3, "the rest": 5}, "states_at_the_fermi_level_per_eV_per_atom_of_its_element": {"Ca 3d": 0.14, "Zr 4d": 0.87, "Se 4p": 0.097}}, "structure": {"cell": {"a": 7.549, "c": 20.448}, "sites": [["Ca", "3a", 0, 0, 0], ["Zr", "3b", 0, 0, 0.5], ["Zr", "9d", 0.5, 0, 0.5], ["Se", "6c", 0, 0, 0.2442], ["Se", "18h", 0.1636, 0.8364, 0.579]], "relaxed_in": "r²SCAN+rVV10", "starting_structure": "a calculated one from the Alexandria database"}, "ground_state": {"method": "r²SCAN+rVV10", "program": "our DFT code", "energy_above_hull_meV_per_atom": 7, "magnetic_order": "none"}, "notes_on_the_results": {"notes": ["Part of Zr 4d lies far down, among the s bands, which pull its lower mark down to −9.4 eV, and can pull its centre too, which comes out at −3.75 eV, so neither is given as a value.", "Within 1.5 eV of the Fermi level the density of states, per eV and atom and averaged over about 0.1 eV, is highest (0.81) at +0.55 eV. Unaveraged, it is under 0.002, as in a gap or a very light band, from about −1.17 to −0.72 eV."]}, "run_times": {"this_property": ["Our DFT code, r²SCAN+rVV10 single point with density of states, 2 runs (13 atoms, 6×6×6 k-mesh, 11×11×11 k-mesh for the density of states): 39 to 43 s each on 16 vCPUs (AMD EPYC).", "Of these, the runs added for the analysis of the shells (methods run: r²SCAN+rVV10) used 10 vCPU-minutes.", "Of these, the runs added for the analysis of the Fermi level (methods run: r²SCAN+rVV10) used 11 vCPU-minutes.", "A calculation may also rest on runs that weren't added for it."]}}